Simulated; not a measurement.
{"formula": "Hf4ZnC2N", "space_group": "R-3m", "property": "orbital make-up of the electronic states", "method": {"name": "r²SCAN, with Löwdin's projections of the states", "program": "our DFT code", "known_error": "In our tests on 61 crystals, our DFT code and VASP agreed within 0.05 eV on a centre and 1 point on a share nine times in ten, but another choice of orbitals often changes a share by 10 to 60% of itself, and typically moves a centre by 0.1 eV, or by 0.3 for an early metal's d and 0.7 for a metal's p."}, "notes": ["Our DFT code projects the states on free atoms' orbitals, made orthogonal by Löwdin's method, and our own script averages over energy, so counts and shares are approximate.", "A shell's centre is the mean energy of the middle 80% of its filled states, over all its element's atoms, and its marks are the means around their 10% and 90% points. Its count includes its share of the bonds, so a formally empty shell has one too.", "What a shell has below the lowest energy that is counted, as in the 2s bands of N, O and F, is left out, so its count can be short.", "In our tests against measurement (in arXiv:1505.05245 and arXiv:2007.11150), r²SCAN put the d states of Zn and Cd 1.6 to 3.2 eV too high.", "Energies are from the Fermi level, and states are counted down to −12 eV, or −17 for Zn 3d. A shell may have gaps between its marks, so its centre is a mean and needn't be a level. Weight in a distant band can pull a mark far out, and the centre too.", "Densities of states are of both spins, and are converged to about 5%, except beside narrow peaks and in dips. Those at the Fermi level are averaged over about 0.1 eV, so beside a steep edge they take in its tail.", "The rest of the states lies in shells that aren't named, such as most elements' outer s, or in no orbital, as between the atoms. Most metals' empty p shells aren't projected on, so their neighbours' counts and shares take in part of that weight.", "These states are calculated without spin–orbit coupling, which would split Hf 5d."], "values": {"filled_shells": {"Hf 5d": {"electrons_per_atom": 2.8, "centre_eV": -3.29, "lower_mark_eV": -7.9, "upper_mark_eV": -0.6}, "Zn 3d": {"electrons_per_atom": 9.9, "centre_eV": -7.22, "lower_mark_eV": -7.4, "upper_mark_eV": -7.0}, "C 2p": {"electrons_per_atom": 3.4, "centre_eV": -3.54, "lower_mark_eV": -5.4, "upper_mark_eV": -2.2}, "N 2p": {"electrons_per_atom": 4.2, "centre_eV": -4.82, "lower_mark_eV": -6.4, "upper_mark_eV": -2.7}}, "states_at_the_fermi_level_per_eV_per_atom": 0.23, "mean_states_per_eV_per_atom_in_ranges_from_the_fermi_level": {"−1.5 to 0 eV": 0.36, "−0.3 to 0 eV": 0.27, "0 to 0.3 eV": 0.27, "0 to 1.5 eV": 0.25}, "shares_at_the_fermi_level_percent": {"Hf 5d": 80, "C 2p": 6, "N 2p": 5, "Zn 3d": 1, "the rest": 8}, "states_at_the_fermi_level_per_eV_per_atom_of_its_element": {"Hf 5d": 0.36, "Zn 3d": 0.013, "C 2p": 0.057, "N 2p": 0.087}}, "structure": {"cell": {"a": 3.25, "c": 36.529}, "sites": [["Hf", "6c", 0, 0, 0.1295], ["Hf", "6c", 0, 0, 0.3923], ["Zn", "3a", 0, 0, 0], ["C", "6c", 0, 0, 0.2392], ["N", "3b", 0, 0, 0.5]], "relaxed_in": "r²SCAN", "starting_structure": "a calculated one, made by putting other elements into a structure from the Materials Project or the Crystallography Open Database and relaxing it with the learned potential PET-OMat"}, "ground_state": {"method": "r²SCAN", "program": "our DFT code", "energy_above_hull_meV_per_atom": 31, "magnetic_order": "none"}, "notes_on_the_results": {"notes": ["Within 1.5 eV of the Fermi level the density of states, per eV and atom and averaged over about 0.1 eV, is highest (0.52) at −1.20 eV. It stays above half of that from −1.48 to −0.78 eV. Within 1.5 eV of the Fermi level it is lowest (0.16) at +1.40 eV."]}, "run_times": {"this_property": ["Our DFT code, r²SCAN single point with density of states (8 atoms, 13×13×13 k-mesh, 23×23×23 k-mesh for the density of states): 62 s on 16 vCPUs (AMD EPYC)."]}}